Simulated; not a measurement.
{"formula": "AgZnGa", "space_group": "I4mm", "property": "plasma frequency and Fermi velocity", "method": {"name": "r²SCAN", "program": "The DFT code and BoltzTraP2 26.3.1", "known_error": "In our tests on 28 metals, its plasma frequencies missed the measured ones by 13% in the median and were mostly too high, most of all in the magnets Fe and FeSn, at 1.7 and 2.6 times the measured."}, "notes": ["BoltzTraP2 interpolated the bands from 351 irreducible k-points. The sums over the Fermi surface are at 300 K, without spin–orbit coupling. The plasma frequency is Drude's, unscreened. All electrons are taken to have one mean free path λ, which isn't calculated. Correlations that make electrons heavier are left out."], "structure": {"cell": {"a": 3.483, "c": 8.077}, "sites": [["Ag", "2a", 0, 0, 0], ["Zn", "2a", 0, 0, 0.3353], ["Ga", "2a", 0, 0, 0.6674]], "relaxed_in": "r²SCAN", "starting_structure": "a calculated one from the Alexandria database"}, "values": {"plasma_frequency_eV": 8.25, "rms_fermi_velocity_1e5_m_per_s": 13.8, "resistivity_times_mean_free_path_1e-16_ohm_m2": 10.3, "lowest_plasma_frequency_eV": 6.38, "highest_plasma_frequency_eV": 9.04, "resistivity_times_mean_free_path_along_best_axis_1e-16_ohm_m2": 8.91, "resistivity_times_mean_free_path_along_worst_axis_1e-16_ohm_m2": 15.1}, "ground_state": {"method": "r²SCAN", "program": "dft", "energy_above_hull_meV_per_atom": 75, "magnetic_order": "none"}, "notes_on_the_results": {"notes": ["The plasma frequency is 9.04 eV in the ab plane and 6.38 along c, with a root mean square of 8.25. On their own k-mesh, these sums have 0.22 states per eV and atom at the Fermi level.", "The resistivity times λ is 8.91 × 10⁻¹⁶ Ω m² in the ab plane and 15.1 along c, with a harmonic mean of 10.3."]}, "run_times": {"this_property": ["r²SCAN single point with band energies, 3 runs (3 atoms, 864 k-points): from 7 s (bands at 153 k-points) to 21 s (bands at 351 k-points) on 4 vCPUs (Intel Xeon), summing to 46 s.", "BoltzTraP2, band interpolation and Boltzmann transport, 2 runs (3 atoms, 3 bands): 9 s (351 irreducible k-points) and 10 s (153 irreducible k-points) on 4 vCPUs (AMD EPYC).", "Together these used 4.3 vCPU-minutes."]}}